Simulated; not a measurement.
{"formula": "PdAu3Zn2", "space_group": "C2/m", "property": "optical response and colour of a metal", "method": {"name": "r²SCAN", "program": "dft", "known_error": "In our tests on 21 metals, its reflectance near 633 nm missed the measured one by 4 percentage points in the median, but by 19 to 28 in copper, TiN and AuAl₂, and in an earlier test by 38 in VN."}, "notes": ["The spectrum is that of independent particles, without local fields or spin–orbit coupling. The free electrons' damping isn't calculated, but taken as 0.1 eV. The transitions between bands are smeared by 0.1 eV, and their lifetimes, which would smooth peaks and dips, are left out.", "A reflectance is a flat surface's at normal incidence, and the colour is that of its mirror reflection in daylight. They and ε are means over polarisations. The film is free-standing and has that mean ε, and the sunlight is AM1.5G. The sphere is far smaller than the wavelength, and a value for a range is a mean over photon energy.", "r²SCAN puts the filled d bands of Au too high, so any transitions from them begin too low, in a true metal by some tenths of an eV.", "The lowest plasmon is taken as the first energy at which ε₁ rises through zero with an ε₂ under 2, or under 5 if that zero is sharp."], "structure": {"cell": {"a": 14.513, "b": 4.096, "c": 6.636, "beta": 90.95}, "sites": [["Pd", "4i", 0.1521, 0, 0.2877], ["Au", "4i", 0.0644, 0, 0.8466], ["Au", "4i", 0.3153, 0, 0.013], ["Au", "4i", 0.3821, 0, 0.428], ["Zn", "4i", 0.2299, 0, 0.6581], ["Zn", "4i", 0.4592, 0, 0.7838]], "relaxed_in": "r²SCAN", "starting_structure": "a calculated one from the Alexandria database"}, "values": {"unscreened_plasma_energy_of_free_electrons_eV": 6.73, "least_unscreened_plasma_energy_over_polarisations_eV": 6.5, "polarisation_of_plasmon_and_onset": "none, as they are those of the mean ε", "lowest_plasmon_eV": null, "interband_onset_eV": null, "reflectance_percent": {"450 nm": 57, "550 nm": 66, "633 nm": 74, "650 nm": 75}, "permittivity_at_633_nm": {"ε1": -13, "ε2": 11}, "interband_ε2": {"0.5 eV": 86, "0.75 eV": 49, "1 eV": 23, "1.25 eV": 18, "1.5 eV": 14, "2 eV": 10, "3 eV": 6.9, "5 eV": 5.0}, "plasmonic_quality_−ε1/ε2_at_633_nm": 1.2, "colour_CIELAB": {"L*": 85, "a*": 2, "b*": 9, "C*": 9}, "sunlight_absorbed_by_an_opaque_piece_percent": 25, "daylight_through_a_10_nm_film_percent": 36, "width_of_hyperbolic_range_eV": 0.0, "absorption_of_a_small_sphere_in_water_um2_per_um3": {"400 to 700 nm": 26, "700 to 1350 nm": 3.0}, "mean_interband_ε2_from_800_to_2500_nm": 33}, "ground_state": {"method": "r²SCAN", "program": "dft", "energy_above_hull_meV_per_atom": 60, "magnetic_order": "none"}, "notes_on_the_results": {"notes": ["The free electrons' plasma energy is 6.73 eV (7.0 along b, 6.6 at 29° from a and 6.5 at 30° from c). The mean ε₁ first rises through zero at 7.27 eV, but with an ε₂ of 3.6 that is too damped to count as a plasmon. With such a loss a zero counts only if its width is under a fifth of its energy, and this one's width is more than that energy. The mean ε has no plasmon up to 24 eV.", "The mean ε₂ of the transitions between bands is already over 1 at 0.3 eV, the lowest energy that is looked at, so no onset is given.", "At 633 nm, by axis, ε is −14 + 7.4i along a, −14 + 11i along b and −11 + 14i along c. Depending on the polarisation, the reflectance runs from 67 to 80%, a contrast of 13 points.", "The absorption of a small sphere of it in water has no strong, clear peak between 0.5 and 5 eV, but rises to 83 μm² per μm³ by 5 eV. The sphere's plasmon needs ε₁ near −3.5 and a small ε₂.", "From 7.07 eV to 8 eV, the highest that is looked at, ε₁ is negative for one polarisation and positive for another. But to count as hyperbolic it has to be larger in size than ε₂ in both, and no such range is 0.05 eV wide. Within that stretch it comes nearest at 7.31 eV, where ε is −0.15 + 3.7i at 37° from a and 0.15 + 3.4i at 38° from c."]}, "run_times": {"this_property": ["r²SCAN single point with independent-particle optics (12 atoms, 360 k-points, 180-point k-mesh for the optics, 171 bands, k·p interpolation between the k-points): 1.8 min on 16 vCPUs (Intel Xeon)."]}}